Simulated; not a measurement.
{"formula": "YNi2RhB", "space_group": "P4/mmm", "property": "magnetic ground state among collinear orders", "method": {"name": "r²SCAN", "program": "dft", "known_error": "On metals of V to Ni other than oxides and halides in our tests, it told rightly whether a magnet has a net moment or is an antiferromagnet in 82 of 96, made strong magnets' net moments 14% too large on average, and gave moments to 13 of 22 that have no magnetic order. Its competing phases and elements may have used any of our builds. Put on one zero, their energies agreed within 0.13 meV per atom in nine of ten, but about one magnetic run in fifty ended in another state."}, "notes": ["The moments are spins alone, and a site's is that within a sphere whose radius is about 0.4 of its atom's shortest bond.", "Plain r²SCAN's moments in the antiferromagnetic metals that we tested were about right where the measured ones are large, but 1 to 2 μB too high where those are about 2 μB or less. Plain r²SCAN also gives moments, small or large, to many metals that have no magnetic order."], "caution": "Some of these results are doubtful; see the notes after them.", "values": {"magnetic_order": "antiferromagnetic", "kind_of_order_is_decided_in_this_method": false, "net_moment_μB_per_formula_unit": 0.0, "site_moments_μB": {"Ni": [0.21, -0.21]}, "list_of_orders": [{"order": "the ground state's order (spins opposed in all of the Ni–Ni pairs at 2.84 Å)", "energy_meV_per_magnetic_atom": -4.7}, {"order": "parallel spins (0.1 μB on Ni)", "energy_meV_per_magnetic_atom": -1.2}, {"order": "no moments", "energy_meV_per_magnetic_atom": 0}]}, "structure": {"cell": {"a": 4.017, "c": 4.14}, "sites": [["Y", "1a", 0, 0, 0], ["Ni", "2e", 0, 0.5, 0.5], ["Rh", "1c", 0.5, 0.5, 0], ["B", "1d", 0.5, 0.5, 0.5]], "relaxed_in": "r²SCAN", "starting_structure": "a calculated one from the Alexandria database"}, "ground_state": {"method": "r²SCAN", "program": "dft", "energy_above_hull_meV_per_atom": 94}, "notes_on_the_results": {"notes": ["By their coarse meshes of k-points, the list's energies can be several meV off.", "The magnetic order is undecided, since the lowest states are too close to rank with confidence. The values are for one of them. Spins are opposed in all of the Ni–Ni pairs at 2.84 Å and in none at 4.02 Å. The spins form alternating (100) layers, 2.0 Å apart. DFT often gives a metal weak moments that the real one lacks, so this one's may not be real.", "This is the lowest state found from ten collinear starts. The list's distances and energies, per Ni, are from rougher runs with fewer k-points, on the structure relaxed from parallel spins. With the full k-points, and relaxed only where that promised a gain, this state lies 3.4 meV per Ni below parallel spins. Relaxing this order promised next to no gain, so its structure is the one to which the parallel start relaxed."]}}